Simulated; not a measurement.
{"formula": "BaCaMgAsP", "space_group": "Cmc2_1", "property": "point defect", "of": {"defect": "Mg vacancy"}, "method": {"name": "HSE06 supercell at one k-point, with the atoms held where r²SCAN+rVV10 left them after a search in PBEsol, and corrected for its size", "program": "VASP 6.6.1, with our DFT code for the band gap and the permittivities, and pydefect 0.10.1 for the correction"}, "notes": ["Charges from +4 to −2 were calculated, in a supercell of 50 atoms whose images lie 11.3 Å apart. There, at one mean-value k-point, away from Γ, VASP relaxed 30 defect structures with PBEsol, and then, with r²SCAN+rVV10, the best at each charge that the defect held. A relaxation stops, often at its first step in the second functional, once it is predicted to gain under 4 meV more in the first or 8 meV in the second, and that gain is counted. One that runs out of steps may have up to 50 meV left. The size correction (after Kumagai and Oba) uses a static permittivity of 14.7 to 17.4 by axis.", "VASP then ran HSE06 on six of the defect's structures and on the perfect cell, with the atoms held. Those are the states that were stable in r²SCAN or might become so, and the hybrid hasn't tested any other charge. The valence-band top is the perfect cell's highest level, moved by r²SCAN's step from its k-point to the true top, and the gap of 1.3 eV is HSE06's by our DFT code."], "caution": "Some of these results are doubtful; see the notes after them.", "values": {"host_band_gap_eV": 1.31, "stable_charges": [4, 3, -2], "further_charges_may_be_stable": true, "transition_levels": [{"charges": "+4/+3", "above_valence_band_eV": 0.12, "below_conduction_band_eV": 1.19}, {"charges": "+3/-2", "above_valence_band_eV": 0.15, "below_conduction_band_eV": 1.17}]}, "structure": {"cell": {"a": 4.394, "b": 17.381, "c": 7.118}, "sites": [["Ba", "4a", 0, 0.2018, 0], ["Ca", "4a", 0, 0.0287, 0.309], ["Mg", "4a", 0, 0.4066, 0.1412], ["As", "4a", 0, 0.4443, 0.5171], ["P", "4a", 0, 0.1613, 0.5511]], "relaxed_in": "r²SCAN+rVV10", "starting_structure": "a calculated one from the Open Quantum Materials Database"}, "ground_state": {"method": "r²SCAN+rVV10", "program": "our DFT code", "energy_above_hull_meV_per_atom": 4, "magnetic_order": "none"}, "notes_on_the_results": {"notes": ["As the Fermi level rises through the gap, the defect's charge goes from +4 to +3, then −2. (+4/+3) lies 0.12 eV above the valence-band top and 1.19 eV below the conduction-band bottom. (+3/−2) lies 0.15 eV above the valence-band top and 1.17 eV below the conduction-band bottom. It takes more than one electron at once (negative U), and there the charge +2 lies 0.03 eV higher, +1 lies 0.40 eV higher, 0 lies 0.18 eV higher by a hydrogen-like estimate and −1 lies 0.06 eV higher by a hydrogen-like estimate.", "Counting from the valence-band top, the study from r²SCAN+rVV10's energies, in the same gap, has (+4/+3) at 0.01 eV; (+3/−2) at 0.10 eV.", "At a charge of −2, its 2 nearest P (at first 2.57 Å away) move about 0.2 Å outwards, and its 2 nearest As (at first 2.75 Å away) move about 0.2 Å outwards. At a charge of +3, with one unpaired electron and 74% of the atoms' spin on two P and two As, one As atom nearby moves 2.7 Å, into the empty site, and then has 2 P at 2.48 to 2.58 Å and 1 As at 2.71 Å. At a charge of +4, one As atom nearby moves 2.6 Å, into the empty site, and then has 2 P at 2.38 to 2.42 Å and 1 As at 2.62 Å.", "At a charge of 0 or above, the vacancy's holes can bond the anions around it in many ways. So further starting structures brought those anions together, or moved one towards the empty site. The most promising new structures, if any, were also relaxed in r²SCAN+rVV10, and count where it finds them clearly lower. A still lower one isn't ruled out. That near the valence-band top, and at so high a charge, (+4/+3) and (+3/−2) may not lie in the gap at all, given the error of the correction for the cell's size.", "At a charge of +3 and +4 it has in effect become As on Mg's site beside a vacancy of As. No barrier to that change was calculated, so a plain vacancy may persist, with other levels. Only the nearest neighbours are listed, so longer bonds may be left out.", "The remaining notes are on the crystal's structure and ground state.", "At its size, the gap in r²SCAN+rVV10 is typically 20 to 40% too narrow, by our tests, and can be under half the real one."], "on_the_method": {"known_error": "This sort of defect wasn't checked systematically, but donors' levels deeper than 0.1 eV were 0.3 eV from measured ones on average, and anion vacancies' 0.5 eV."}}, "run_times": {"this_property": ["Our DFT code, r²SCAN single point, 2 runs (10 atoms): 15 s (40 k-points) and 27 s (162 k-points) on 4 vCPUs (AMD EPYC).", "Our DFT code, r²SCAN single point with band energies, 2 runs (10 atoms, 40 k-points): 12 s (bands at 8 k-points) and 29 s (bands at 63 k-points) on 4 vCPUs (AMD EPYC).", "Our DFT code, HSE06 single point with band energies (10 atoms, 48 k-points, bands at 2 k-points): 2.2 min on 16 vCPUs (Intel Xeon).", "Our DFT code, r²SCAN single point with band energies (10 atoms, 80 k-points, bands at 4 k-points): 15 s on 4 vCPUs (Intel Xeon).", "Our DFT code, r²SCAN DFPT Γ-point phonons, permittivity and Born charges with their ground state (10 atoms, 120 k-points, further k-points of its own for the field's response): 2.9 min on 16 vCPUs (Intel Xeon).", "pydefect, finite-size charge corrections, 32 runs: 2 to 4 s each on 4 vCPUs, summing to 74 s.", "Its runs, timed or not, include those on the perfect crystal, and the semilocal search for the defect's structures."]}}